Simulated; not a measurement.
{"formula": "KZrPS5", "space_group": "C2/m", "property": "spin–orbit splittings at the band edges", "method": {"name": "r²SCAN with spin–orbit coupling", "program": "dft", "known_error": "In our tests on 11 semiconductors with no atom heavier than tellurium, r²SCAN's split-off energies were typically 5% under the measured ones (in Carrier and Wei, arXiv:cond-mat/0403409), while its gaps are usually too narrow, and its spin splittings have had only one test against measurement (Sakano et al., arXiv:1205.3005)."}, "notes": ["The bands, and so the gap, were made self-consistent with spin–orbit coupling, with no atom moved.", "The crystal has an inversion, which with time reversal keeps every level twofold, so no band's spins are split.", "Coordinates of k are in the reciprocal axes of the conventional cell.", "The remaining notes are on the crystal's structure and ground state.", "The gap in r²SCAN+rVV10 is typically 20 to 30% too narrow, by our tests."], "values": {"r²SCAN_gap_without_the_coupling_eV": 2.08, "r²SCAN_gap_with_the_coupling_eV": 2.08, "valence_top_at": "near k = (0.01, 0.41, −0.49)", "conduction_bottom_at": "zone-boundary point k = (1, 0, 0)", "valence_spin_splitting_meV": 0, "valence_spin_splitting_coefficient_α_eV_Å": 0, "conduction_spin_splitting_meV": 0, "conduction_spin_splitting_coefficient_α_eV_Å": 0}, "structure": {"cell": {"a": 17.872, "b": 7.443, "c": 6.305, "beta": 98.11}, "sites": [["K", "4i", 0.2261, 0, 0.2298], ["Zr", "4g", 0, 0.2282, 0], ["P", "4i", 0.363, 0, 0.7793], ["S", "4i", 0.0633, 0, 0.8139], ["S", "4i", 0.2509, 0, 0.7415], ["S", "4i", 0.4093, 0, 0.1043], ["S", "8j", 0.092, 0.2775, 0.3482]], "relaxed_in": "r²SCAN+rVV10", "starting_structure": "a guess, made by putting other elements into another crystal's structure, and relaxing or resizing it with learned potentials"}, "ground_state": {"method": "r²SCAN+rVV10", "program": "dft", "energy_above_hull_meV_per_atom": 0, "magnetic_order": "none"}, "notes_on_the_results": {"notes": ["Without the coupling, neither edge is a threefold level that lies clear of the other bands, so no split-off energy is given."]}, "run_times": {"this_property": ["r²SCAN single point (16 atoms, 24 k-points): 9 s on 4 vCPUs (Intel Xeon).", "r²SCAN single point (16 atoms, 96 k-points): 7 s on 16 vCPUs (AMD EPYC).", "r²SCAN single point with band energies, 2 runs (16 atoms, 24 k-points): 7 s (bands at 32 k-points) and 12 s (bands at 79 k-points) on 16 vCPUs (AMD EPYC).", "r²SCAN single point with band energies (16 atoms, 24 k-points, bands at 15 k-points): 13 s on 4 vCPUs (AMD EPYC).", "r²SCAN+SOC single point with band energies (16 atoms, 24 k-points, with a search for the band edges over many further k-points): 22 s on 16 vCPUs (AMD EPYC).", "Together these used 14 vCPU-minutes."]}}